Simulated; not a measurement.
{"formula": "TiMnFeGa", "space_group": "F-43m", "property": "relaxed structure and formation energy", "method": {"name": "r²SCAN", "program": "dft", "known_error": "On magnetic metals in our tests, it missed measured formation enthalpies by 0.08 eV per atom and volumes by 2% on average. Its competing phases and elements may have used any of our builds. Put on one zero, their energies agreed within 0.13 meV per atom in nine of ten, but about one magnetic run in fifty ended in another state."}, "notes": ["A learned potential took the relaxation's first steps, and DFT finished it. No distortion of lower symmetry was looked for, except any that an order of spins or orbitals brings, so the crystal may be unstable against one.", "The hull is built from a list of measured and predicted phases of these elements, in the same method. Most of those were relaxed by a learned potential and then loosely by DFT, which in a few left the potential's cell as it was.", "In our tests the cohesive energies of 22 transition metals missed by 0.4 eV per atom on average, and a compound carries its elements' errors in proportion.", "The states at the Fermi level are averaged over about 0.1 eV.", "Our list of phases has no other structure of this formula, so none was compared.", "r²SCAN puts the magnetic metals Cr, Fe and Co too low in energy beside many of their compounds, so one that has been made can seem unstable, most of all where that element is among its competing phases. In our tests, the formation energies of CoSb, Co₂P, Zr₂Co, HfCo₂, FeGe, FeSi and Cr₃Si lay about 0.1 to 0.2 eV per atom above measured ones, but those of Pt's alloys with Cr or Fe (CrPt₃, FePt, FePt₃ and Fe₃Pt) lay about as far below.", "r²SCAN can give a metal moments that are too large, or that the real one lacks, and can choose the wrong order."], "values": {"formation_energy_eV_per_atom": -0.268, "energy_above_hull_meV_per_atom": 37, "cohesive_energy_eV_per_atom": 4.12, "band_gap_eV": 0.0, "states_at_fermi_level_per_eV_per_atom": 0.51, "unenhanced_sommerfeld_coefficient_mJ_per_K2_per_mol_of_atoms": 1.21, "density_g_per_cm3": 6.93, "volume_Å3_per_atom": 13.69, "magnetic_order": "ferrimagnetic", "kind_of_order_is_decided_in_this_method": true, "net_moment_μB_per_formula_unit": 4.26, "dimensions_of_bonding": 3, "is_polar": false, "nearest_neighbours_Å": {"Fe–Ga": 2.61, "Mn–Ga": 2.61, "Ti–Mn": 2.61}, "neighbours": {"Ti": "4 Mn at 2.61 Å, 4 Fe at 2.61 Å and 6 Ga at 3.01 Å", "Mn": "4 Ti at 2.61 Å, 4 Ga at 2.61 Å and 6 Fe at 3.01 Å", "Fe": "4 Ga at 2.61 Å, 4 Ti at 2.61 Å and 6 Mn at 3.01 Å", "Ga": "4 Mn at 2.61 Å, 4 Fe at 2.61 Å and 6 Ti at 3.01 Å"}, "lowest_mixture_of_other_formulas": [{"formula": "Ti2Fe3Ga", "space_group": "P6_3/mmc", "share_of_atoms": 0.5, "formation_energy_eV_per_atom": -0.316, "structure_is_by_analogy": true}, {"formula": "Mn3Ga", "space_group": "I4/mmm", "share_of_atoms": 0.278, "formation_energy_eV_per_atom": -0.172, "structure_is_from": "the Materials Project"}, {"formula": "TiMnGa2", "space_group": "P4/mmm", "share_of_atoms": 0.111, "formation_energy_eV_per_atom": -0.404, "structure_is_from": "Alexandria"}, {"formula": "Ti4MnGa3", "space_group": "I4/mcm", "share_of_atoms": 0.111, "formation_energy_eV_per_atom": -0.485, "structure_is_from": "our own calculations"}], "energy_above_that_mixture_meV_per_atom": 37}, "structure": {"cell": {"a": 6.027}, "sites": [["Ti", "4a", 0, 0, 0], ["Mn", "4c", 0.25, 0.25, 0.25], ["Fe", "4d", 0.75, 0.75, 0.75], ["Ga", "4b", 0.5, 0.5, 0.5]], "relaxed_in": "r²SCAN", "before_relaxation": {"source": "a calculated one from the Open Quantum Materials Database", "space_group": "F-43m", "cell": {"a": 5.868}, "sites": [["Ti", "4a", 0, 0, 0], ["Mn", "4c", 0.25, 0.25, 0.25], ["Fe", "4d", 0.75, 0.75, 0.75], ["Ga", "4b", 0.5, 0.5, 0.5]]}}, "notes_on_the_results": {"notes": ["The formation energy is relative to ω-Ti (lower in r²SCAN than its usual form), antiferromagnetic δ-Mn (lower in r²SCAN than its usual form), ferromagnetic bcc Fe and α-Ga."]}, "run_times": {"relaxation_and_ground_state": ["The learned potential PET-OMat, first guess at the structure, which DFT may not use (4 atoms): 8 s on 4 vCPUs (AMD EPYC).", "r²SCAN single point, 2 runs (4 atoms, spin-polarised): 7 s (6×6×6 k-mesh) and 11 s (9×9×9 k-mesh, light settings) on 4 vCPUs (AMD EPYC).", "r²SCAN relaxation (4 atoms, 9×9×9 k-mesh, spin-polarised, 6 steps): 14 s on 4 vCPUs (AMD EPYC).", "r²SCAN relaxation, 3 runs (spin-polarised): from 12 s (4 atoms, 16×16×16 k-mesh, 4 steps) to 14 s (8 atoms, 360 k-points, 5 steps) on 16 vCPUs (AMD EPYC), summing to 38 s.", "r²SCAN single point, 9 runs (spin-polarised): from 6 s (4 atoms, 9×9×9 k-mesh, light settings) to 42 s (8 atoms, 864 k-points) on 4 vCPUs (AMD EPYC), summing to 2.9 min.", "r²SCAN single point, 3 runs (16 atoms, 256 k-points, spin-polarised, light settings): 14 to 18 s each on 16 vCPUs (AMD EPYC), summing to 49 s.", "r²SCAN single point with band energies, 2 runs (4 atoms, 16×16×16 k-mesh, spin-polarised): 18 s (bands at 21 k-points) and 23 s (bands at 145 k-points) on 4 vCPUs (AMD EPYC).", "Together these used 40 vCPU-minutes."]}}